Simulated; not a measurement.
{"formula": "HoMo6S8", "space_group": "R-3", "property": "optical response and colour of a metal", "method": {"name": "r²SCAN", "program": "our DFT code", "known_error": "In our tests on 21 metals, its reflectance near 633 nm missed the measured one by 4 percentage points in the median, but by 19 to 28 in copper, TiN and AuAl₂, and in an earlier test by 38 in VN."}, "notes": ["The spectrum is that of independent particles, without local fields or spin–orbit coupling. The free electrons' damping isn't calculated, but taken as 0.1 eV. The transitions between bands are smeared by 0.1 eV, and their lifetimes, which would smooth peaks and dips, are left out.", "A reflectance is a flat surface's at normal incidence, and the colour is that of its mirror reflection in daylight. They and ε are means over polarisations. The film is free-standing and has that mean ε, and the sunlight is AM1.5G. The sphere is far smaller than the wavelength, and a value for a range is a mean over photon energy. The dip is the lowest clear local minimum from 390 to 750 nm, and its place is only rough.", "The 4f electrons of Ho are held in the core, so every transition from or to them is missing.", "The lowest plasmon is taken as the first energy at which ε₁ rises through zero with an ε₂ under 2, or under 5 if that zero is sharp. The strongest peak of energy loss can lie far higher. Over 8 eV ε₁ often grazes zero, so the plasmon can be many eV wide, and another zero could have counted. Its energy hasn't been tested against measurement.", "The remaining notes are on the crystal's structure and ground state.", "Ho is calculated as trivalent, with its 4f electrons held in the core, so their moment and levels are left out. Its PAW file is pslibrary's, regenerated with an added f projector that was set by agreement with VASP."], "structure": {"cell": {"a": 9.121, "c": 11.3}, "sites": [["Ho", "3a", 0, 0, 0], ["Mo", "18f", 0.0182, 0.1758, 0.4022], ["S", "6c", 0, 0, 0.2377], ["S", "18f", 0.0027, 0.6219, 0.7488]], "relaxed_in": "r²SCAN", "starting_structure": "a measured one from the Crystallography Open Database"}, "values": {"unscreened_plasma_energy_of_free_electrons_eV": 1.48, "least_unscreened_plasma_energy_over_polarisations_eV": 0.99, "polarisation_of_plasmon_and_onset": "along c", "lowest_plasmon_eV": 21.76, "interband_onset_eV": null, "reflectance_percent": {"450 nm": 39, "550 nm": 46, "633 nm": 46, "650 nm": 45}, "permittivity_at_633_nm": {"ε1": 22, "ε2": 13}, "dip_in_reflectance": {"wavelength_nm": 460, "reflectance_percent": 39}, "interband_ε2": {"0.5 eV": 7.7, "0.75 eV": 3.1, "1 eV": 2.1, "1.25 eV": 1.7, "1.5 eV": 4.5, "2 eV": 15, "3 eV": 14, "5 eV": 12}, "colour_CIELAB": {"L*": 73, "a*": -1, "b*": 6, "C*": 6}, "sunlight_absorbed_by_an_opaque_piece_percent": 60, "daylight_through_a_10_nm_film_percent": 25, "width_of_hyperbolic_range_eV": 0.0, "absorption_of_a_small_sphere_in_water_um2_per_um3": {"400 to 700 nm": 8.0, "700 to 1350 nm": 1.1}, "mean_interband_ε2_from_800_to_2500_nm": 2.9}, "ground_state": {"method": "r²SCAN", "program": "our DFT code", "energy_above_hull_meV_per_atom": 0, "magnetic_order_without_4f_moments": "none"}, "notes_on_the_results": {"notes": ["The free electrons' plasma energy is 1.48 eV (1.0 across c and 2.2 along c). The plasmon is given for light polarised along c, where the crystal conducts best. That polarisation's ε₁ first rises through zero at 0.54 eV, but with an ε₂ of 5.2 that is too damped to count as a plasmon. The lowest zero that is sharp, or has little loss, is the plasmon at 21.76 eV.", "Up to 8 eV, the mean ε₂ of the transitions between bands has local peaks of 17 at 2.2 eV and 15 at 3.6 eV. For light polarised along c, the ε₂ of the transitions between bands is already over 1 at 0.3 eV, the lowest energy that is looked at, so no onset is given. A clear window, in which it stays under 1 just above the plasmon, is looked for only where the plasmon lies under 5 eV.", "At 633 nm, depending on the polarisation, it reflects 48% across c and 43% along c, a contrast of 5 points.", "Between 0.5 and 5 eV, a small sphere of it in water absorbs with its most prominent peak at 0.52 eV, where its cross-section for each volume is 5.4 μm² per μm³ and ε is −1.6 + 5.7i for the polarisation that absorbs most. By 5 eV that cross-section has risen further, to 37. The sphere's plasmon needs ε₁ near −3.5 and a small ε₂.", "From 4.89 eV to 5.70 eV, ε₁ is negative for one polarisation and positive for another, and that is the widest of several such stretches. But to count as hyperbolic it has to be larger in size than ε₂ in both, and no such range is 0.05 eV wide. Within that stretch it comes nearest at 5.31 eV, where ε is 1.2 + 12i across c and −1.3 + 12i along c.", "The remaining notes are on the crystal's structure and ground state.", "The ground state's Fermi level lies about 0.2 eV below a gap of about 1.1 eV, with 1 hole between them for every 15 atoms."]}, "run_times": {"this_property": ["Our DFT code, r²SCAN single point with independent-particle optics (15 atoms, 250 k-points, 115 empty bands): 57 min on 16 vCPUs (AMD EPYC)."]}}